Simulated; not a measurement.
{"formula": "CaLa4Y", "space_group": "P4/mmm", "property": "magnetic moments under pressure", "method": {"name": "r²SCAN, from cells of slightly less and more volume with the shape and atoms relaxed, at 0 K", "program": "dft", "known_error": "In our tests of r²SCAN on three strongly magnetic metals, the net moment's fall with pressure was within 12% of the measured one in two of them, but three times too small in YFe₂, and in 29 crystals whose d ln m/d ln V was 1 or more, another meta-GGA found no magnetic order in half, and typically differed by a factor of two in the rest."}, "notes": ["The remaining notes are on the crystal's structure and ground state.", "r²SCAN can give a metal moments that are too large, or that the real one lacks, and can choose the wrong order."], "values": {"log_moment_slope_with_log_volume": 1.94, "hydrostatic_bulk_modulus_GPa": 23.8}, "structure": {"cell": {"a": 3.775, "c": 16.091}, "sites": [["Ca", "1a", 0, 0, 0], ["La", "2g", 0, 0, 0.3384], ["La", "2h", 0.5, 0.5, 0.1819], ["Y", "1d", 0.5, 0.5, 0.5]], "relaxed_in": "r²SCAN", "starting_structure": "a calculated one from the Alexandria database"}, "ground_state": {"method": "r²SCAN", "program": "dft", "energy_above_hull_meV_per_atom": 25, "magnetic_order": "antiferromagnetic"}, "notes_on_the_results": {"notes": ["With 2% less and more volume (steps of 0.02 in ln V), and the shape and atoms relaxed, in the same magnetic order, the pressure changes by +0.49 and −0.46 GPa, which is a bulk modulus of 23.8 GPa. Each 1% of volume changes a by 0.34% and c by 0.32%.", "The integral of the spin density's size, which is 0.57 μB per atom, changes by −3.99% when squeezed and by +3.77% when stretched, so d ln m/d ln V is 1.94."]}, "run_times": {"this_property": ["r²SCAN relaxation in a fixed cell, 5 runs (12 atoms, 196 k-points, spin-polarised): from 43 s (2 steps) to 78 s (3 steps) on 16 vCPUs (AMD EPYC), summing to 4.6 min."]}}